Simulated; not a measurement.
{"formula": "Sc12Pd6Bi", "space_group": "Im-3", "property": "electric field gradients and quadrupole couplings", "method": {"name": "r²SCAN", "program": "our DFT code", "known_error": "In our tests on 74 crystals, 83 quadrupole couplings of various elements lay typically 10% from the measured ones, and within 25% four times in five, though small ones can be far off."}, "notes": ["The gradients are for atoms at rest. Vzz is the tensor's principal value of largest size. A coupling is the size of eQVzz/h, for the isotope's tabulated quadrupole moment Q (Stone, IAEA, INDC(NDS)-0833, 2021).", "Spin–orbit coupling is left out, which can move the gradients at and beside Bi. In our tests it moved some heavy elements' by next to nothing, and Bi's in Bi₂Se₃ by over half.", "The gradient at Pd is what is left of large parts that cancel. In our repeats of gradients over 0.3 × 10²¹ V/m² that passed our other checks, our DFT code's and VASP's sizes differed by over a quarter at 3 of 36 sites of Pd and 12 of 55 of Pt."], "caution": "Some of these results are doubtful; see the notes after them.", "structure": {"cell": {"a": 9.326}, "sites": [["Sc", "24g", 0, 0.1857, 0.295], ["Pd", "12e", 0.1425, 0, 0.5], ["Bi", "2a", 0, 0, 0]], "relaxed_in": "r²SCAN", "starting_structure": "a guess, made by putting other elements into a known structure and scaling its cell"}, "values": {"sites": {"Sc": {"Vzz_1e21_V_per_m2": -2.0, "asymmetry": 0.66, "Vzz_axis": "at 84° to its shortest bond (to Pd)", "isotope": "45Sc", "quadrupole_coupling_size_MHz": 10.6, "highest_NQR_line_MHz": 2.17}, "Pd": {"Vzz_1e21_V_per_m2": -18.9, "asymmetry": 0.83, "isotope": "105Pd", "quadrupole_coupling_size_MHz": 302, "highest_NQR_line_MHz": 82.1}, "Bi": {"Vzz_1e21_V_per_m2": 0.0}}}, "ground_state": {"method": "r²SCAN", "program": "our DFT code", "energy_above_hull_meV_per_atom": 76, "magnetic_order": "none"}, "notes_on_the_results": {"notes": ["At Pd, a coarser mesh of k-points may change the gradient by up to a quarter, or by 0.04 × 10²¹ V/m² where it is small.", "Where the asymmetry is near 1, Vzz's sign and axis say little."]}, "run_times": {"this_property": ["Our DFT code, r²SCAN single point with electric field gradients (19 atoms, 8×8×8 k-mesh): 26 s on 16 vCPUs (Intel Xeon).", "Our DFT code, r²SCAN single point with electric field gradients (19 atoms, 6×6×6 k-mesh): 32 s on 4 vCPUs (Intel Xeon).", "Together these used 9.1 vCPU-minutes."]}}